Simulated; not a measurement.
{"formula": "Tm(OH)2Cl", "space_group": "P2_1/m", "property": "Seebeck coefficient against doping and temperature", "of": {"carriers": "electrons"}, "method": {"name": "Boltzmann equation at a constant relaxation time, on r²SCAN's bands with spin–orbit coupling and without rVV10", "program": "VASP 6.6.1 and BoltzTraP2 26.3.1", "known_error": "In our only tests with gaps over 1 eV in r²SCAN, on three oxides and TiCoSb, whose gaps reach 2.2 eV, it fell short of all 14 measured coefficients, typically by a third."}, "notes": ["The bands are VASP's, with its own PAW files, since our DFT code can't give spin–orbit coupling with the PAW files that we made to hold 4f in the core. So their gap without the coupling can differ from the ground state's.", "BoltzTraP2 interpolated the bands from 177 k-points that symmetry leaves distinct, and misses further points near the edges by about 1 meV.", "Each mass is that of one parabolic band with as many electrons and the same conductivity or Seebeck coefficient.", "The values without an axis are for grains of all orientations side by side. In so low a symmetry the axes are the conductivity's principal ones, which are found anew at each doping and temperature.", "While one sign of carrier conducts, the coefficient depends on how the relaxation time changes with energy, and not on its length. The second set of values has scattering in proportion to the density of states, which in doped crystals missed measurements by more, nearly always falling short, and sometimes had the wrong sign.", "The highest power factor is sought among the dopings of 10¹⁷ to 10²¹ per cm³ that give the coefficient the carriers' own sign, and leave the Fermi level within 0.5 eV of the gap.", "Doping only moves the Fermi level in the static crystal's bands, which is crude at 10²¹ per cm³. Phonon drag and polarons are left out, and whether the crystal can be so doped or so heated isn't calculated.", "The remaining notes are on the crystal's structure and ground state.", "Tm is calculated as trivalent, with its 4f electrons held in the core, so their moment and levels are left out. Its PAW file is pslibrary's, regenerated with an added f projector that was set by agreement with VASP.", "Tm's empty 4f level may really lie below the conduction band, and narrow the gap.", "The gap in r²SCAN+rVV10 is usually too narrow, unless a real 4f level lies inside it."], "values": {"net_doping_per_cm3": [1e+18, 1e+19, 1e+20, 1e+21], "seebeck_coefficient_microvolt_per_K": {"300 K": [-500, -304, -130, -40], "600 K": [-596, -398, -210, -75], "900 K": [-655, -457, -264, -104]}, "seebeck_coefficient_with_scattering_by_density_of_states_microvolt_per_K": {"300 K": [-445, -252, -88, -11], "600 K": [-536, -339, -153, -30], "900 K": [-589, -391, -200, -50]}, "seebeck_coefficient_by_axis_microvolt_per_K": {"best conducting": {"300 K": [-499, -303, -129, -43], "600 K": [-595, -398, -215, -78], "900 K": [-659, -461, -268, -103]}, "second": {"300 K": [-502, -307, -133, -42], "600 K": [-601, -403, -210, -78], "900 K": [-656, -458, -266, -110]}, "third": {"300 K": [-497, -301, -126, -28], "600 K": [-586, -389, -199, -58], "900 K": [-639, -441, -248, -88]}}, "conductivity_over_relaxation_time_1e18_per_ohm_m_s": {"300 K": [0.027, 0.27, 2.6, 20], "600 K": [0.025, 0.25, 2.4, 20], "900 K": [0.023, 0.23, 2.2, 19]}, "conductivity_over_relaxation_time_by_axis_1e18_per_ohm_m_s": {"best conducting": {"300 K": [0.034, 0.34, 3.2, 27], "600 K": [0.031, 0.31, 3.0, 26], "900 K": [0.029, 0.29, 2.8, 24]}, "second": {"300 K": [0.032, 0.32, 3.1, 25], "600 K": [0.031, 0.31, 3.0, 24], "900 K": [0.028, 0.28, 2.8, 23]}, "third": {"300 K": [0.015, 0.15, 1.4, 8.9], "600 K": [0.013, 0.13, 1.3, 8.4], "900 K": [0.011, 0.11, 1.1, 7.8]}}, "fermi_level_above_the_conduction_band_bottom_eV": {"300 K": [-0.08, -0.02, 0.06, 0.28], "600 K": [-0.23, -0.11, 0.03, 0.27], "900 K": [-0.4, -0.22, -0.03, 0.25]}, "conductivity_mass_in_electron_masses": {"300 K": [1.0, 1.0, 1.1, 1.4], "600 K": [1.1, 1.1, 1.2, 1.4], "900 K": [1.2, 1.2, 1.3, 1.5]}, "seebeck_mass_in_electron_masses": {"300 K": [1.1, 1.1, 1.1, 1.4], "600 K": [1.1, 1.1, 1.1, 1.3], "900 K": [1.2, 1.2, 1.2, 1.3]}, "highest_power_factor_over_relaxation_time_1e10_W_per_m_K2_s": {"300 K": 4.4, "600 K": 12, "900 K": 22}, "doping_at_that_power_factor_per_cm3": {"300 K": 1e+20, "600 K": 3e+20, "900 K": 5e+20}, "seebeck_coefficient_at_that_power_factor_microvolt_per_K": {"300 K": -130, "600 K": -127, "900 K": -141}, "gap_of_these_bands_eV": 5.28}, "structure": {"cell": {"a": 6.102, "b": 3.512, "c": 6.523, "beta": 105.54}, "sites": [["Tm", "2e", 0.2183, 0.25, 0.3917], ["O", "2e", 0.0454, 0.25, 0.6603], ["O", "2e", 0.6048, 0.25, 0.408], ["H", "2e", 0.1375, 0.25, 0.8066], ["H", "2e", 0.6255, 0.25, 0.2658], ["Cl", "2e", 0.7281, 0.25, 0.9256]], "relaxed_in": "r²SCAN+rVV10", "starting_structure": "a measured one from the Crystallography Open Database"}, "ground_state": {"method": "r²SCAN+rVV10", "program": "our DFT code", "energy_above_hull_meV_per_atom": 0, "magnetic_order_without_4f_moments": "none"}, "notes_on_the_results": {"notes": ["The bands have a gap of 5.28 eV, against a gap of 5.32 eV without spin–orbit coupling. The 4f electrons of Tm are held in the core. That leaves out their moments, which would scatter the carriers, and their levels, which may lie in the gap and trap them.", "Within 0.3 eV of their bottom, the conduction bands have minima at Γ (one valley)."]}, "run_times": {"this_property": ["VASP, r²SCAN single point, 2 runs (12 atoms): 63 s (36 k-points, light settings) and 2.6 min (144 k-points) on 4 vCPUs.", "VASP, r²SCAN single point with band energies (12 atoms, 72 k-points, bands at 142 k-points): 4.0 min on 4 vCPUs (Intel Xeon).", "VASP, r²SCAN+SOC single point with band energies, 2 runs (12 atoms, 72 k-points): 8.3 min (bands at 117 k-points) and 12 min (bands at 88 k-points) on 16 vCPUs.", "BoltzTraP2, band interpolation and Boltzmann transport (12 atoms, 8 bands, 177 irreducible k-points): 4 s on 4 vCPUs (AMD EPYC).", "BoltzTraP2, band interpolation and search for valleys (12 atoms, 8 bands, 177 irreducible k-points): 2 s on 4 vCPUs (AMD EPYC).", "Together these used 6.0 vCPU-hours."]}}